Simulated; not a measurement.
{"formula": "AgHg2AlTe4", "space_group": "I-42m", "property": "point defect", "of": {"defect": "Te vacancy"}, "method": {"name": "r²SCAN+rVV10 supercell at one k-point, searched from several starting structures in PBEsol, corrected for its size, and set against HSE06's band edges", "program": "VASP 6.6.1, with our DFT code for the band edges and the permittivity, and pydefect 0.10.1 for the correction", "known_error": "Seven anion vacancies' levels were 0.6 eV from measured ones on average; formation energies were 0.5 eV off for Schottky and Frenkel pairs, nearly all in halides, and a like calculation of neutral oxygen vacancies was 0.8 eV off."}, "notes": ["Charges from +2 to 0 were calculated, in a supercell of 48 atoms whose images lie 11.9 Å apart. There, at one mean-value k-point, away from Γ, VASP relaxed eight defect structures with PBEsol, and then, with r²SCAN+rVV10, the best at each charge that the defect held. A relaxation stops, often at its first step in the second functional, once it is predicted to gain under 4 meV more in the first or 8 meV in the second, and that gain is counted. One that runs out of steps may have up to 50 meV left. The size correction (after Kumagai and Oba) uses a static permittivity of 14.5 to 18.3 by axis.", "The remaining notes are on the crystal's structure and ground state.", "The ground state's two gaps alone don't show whether spin–orbit coupling has inverted the bands.", "r²SCAN+rVV10 puts Cu's and Ag's filled d levels too high, so such a compound's gap is typically 0.6 to 1.1 eV too narrow, and can close.", "With spin–orbit coupling a gap in r²SCAN+rVV10 is usually too narrow, unless the bands are inverted, so it needn't be nearer the real one than the gap without."], "caution": "Some of these results are doubtful; see the notes after them.", "values": {"host_band_gap_eV": 0.97, "stable_charges": null, "transition_levels": [{"charges": "+2/0", "above_valence_band_eV": 0.18, "below_conduction_band_eV": 0.79}], "formation_energy_with_fermi_level_at_valence_band_top_eV": {"+2": 1.02, "0": 1.39}, "formation_energy_with_fermi_level_in_mid_gap_eV": 1.39, "growth_for_these_energies": {"favours_the_defect": "most", "chemical_potentials_from_elements_at_0_K_eV": {"Te": -0.31}, "in_equilibrium_with": ["solid HgTe from the Materials Project", "solid AgAlTe₂ from the Materials Project", "solid Ag₅Hg from Alexandria", "solid HgAl₂Te₄ from the Materials Project"]}, "opposite_growth": {"chemical_potentials_from_elements_at_0_K_eV": {"Te": 0.0}, "in_equilibrium_with": ["elemental Te"], "adds_to_formation_energy_eV": 0.31}}, "structure": {"cell": {"a": 6.433, "c": 12.531}, "sites": [["Ag", "2a", 0, 0, 0], ["Hg", "4d", 0, 0.5, 0.25], ["Al", "2b", 0, 0, 0.5], ["Te", "8i", 0.2401, 0.2401, 0.3834]], "relaxed_in": "r²SCAN+rVV10", "starting_structure": "a calculated one from the Alexandria database"}, "ground_state": {"method": "r²SCAN+rVV10", "program": "our DFT code", "energy_above_hull_meV_per_atom": 2, "magnetic_order": "none"}, "notes_on_the_results": {"notes": ["Aligned by the mean electrostatic potential, HSE06's valence-band top lies 0.25 eV below r²SCAN+rVV10's, and its conduction-band bottom 0.19 eV above r²SCAN+rVV10's, whose gap is 0.53 eV with the supercell's settings. These values leave out spin–orbit coupling, which narrows the ground state's gap by 0.21 eV. Unless it is said below, a deep level stays put while those edges move, so its depth changes by that edge's shift.", "The level (+2/0) is where those two charges cross, but the charge +1 may be stable between them, since not every starting structure settled in the search for a distortion that traps its electron. The charge of 0 may not be stable at all, since the state at a charge of +1 may lie lower.", "At a charge of +2, its nearest Al (at first 2.63 Å away) moves about 0.7 Å outwards, its nearest Ag (at first 2.78 Å away) moves about 0.65 Å outwards, and its 2 nearest Hg (at first 2.82 Å away) move about 0.7 Å outwards. At a charge of 0, one Hg atom nearby moves 1.8 Å towards the site, and then has 1 Al at 2.64 Å and 1 Te at 3.17 Å.", "These energies put the crystal 2 meV per atom above its competing phases of other formulas, which is within the functional's error, so it is taken as level with them, which narrows the chemical potentials' range or fixes them.", "No run was made at a negative charge, since the search stops where PBEsol shows no level of the defect's own for more electrons, so such a state isn't ruled out. Not every starting structure settled in the search for a distortion that traps an electron at a charge of +2, so a lower state at a charge of +1 may have been missed.", "These further numbers aren't settled. With a calculated band mass of 0.084 free-electron masses, a hydrogen-like model would bind the electron at a charge of +1 by roughly 0.016 eV.", "A separate search, for the crystal's doping limits, found this defect lower, with a formation energy at the valence-band top of 2.88 eV at a charge of −2. So which charges are stable isn't settled, nor is any level or energy that this undercuts.", "These numbers aren't settled, and are only for information. The charges that came out stable are +2 and 0.", "The level (+2/0) lies inside r²SCAN's own valence band, and would leave the gap if it moved with that edge to HSE06's. Only the nearest neighbours are listed, so longer bonds may be left out."]}, "run_times": {"this_property": ["Our DFT code, r²SCAN single point, 2 runs (8 atoms): 5 s (32 k-points) and 15 s (147 k-points) on 4 vCPUs (AMD EPYC).", "Our DFT code, r²SCAN single point with band energies, 3 runs (8 atoms): from 11 s (75 k-points, bands at 4 k-points) to 24 s (5×5×5 k-mesh, bands at 61 k-points) on 4 vCPUs (AMD EPYC), summing to 50 s.", "Our DFT code, HSE06 single point with band energies (8 atoms, 75 k-points, bands at 2 k-points): 68 s on 16 vCPUs (AMD EPYC).", "Our DFT code, HSE06 single point (8 atoms, 75 k-points): 53 s on 16 vCPUs (AMD EPYC).", "Our DFT code, r²SCAN DFPT Γ-point phonons, permittivity and Born charges with their ground state (8 atoms, 147 k-points, further k-points of its own for the field's response): 84 s on 16 vCPUs (AMD EPYC).", "pydefect, finite-size charge corrections, 10 runs: 2 to 4 s each on 4 vCPUs, summing to 26 s.", "Its runs, timed or not, include those on the perfect crystal, and any on an element, but not those behind its hull of competing phases."]}}